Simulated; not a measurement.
{"formula": "Fr3(B12H12)Cl", "space_group": "R-3m", "property": "electric field gradients and quadrupole couplings", "method": {"name": "r²SCAN", "program": "dft", "known_error": "In our tests on 74 crystals, 83 quadrupole couplings of various elements lay typically 10% from the measured ones, and within 25% four times in five, though small ones can be far off."}, "notes": ["The gradients are for atoms at rest. Vzz is the tensor's principal value of largest size. A coupling is the size of eQVzz/h, for the isotope's tabulated quadrupole moment Q (Stone, IAEA, INDC(NDS)-0833, 2021). A site's number counts its element's sites in the structure's order.", "We haven't compared a gradient at Fr with measurement, so the known error doesn't cover it.", "Our tests had no ²H.", "The values leave out spin–orbit coupling.", "The remaining notes are on the crystal's structure and ground state.", "Nearly all the compounds of Fr from which the hull is built are copies of like elements' compounds, so a missing competing phase is likelier than usual.", "The gap in r²SCAN is typically 20 to 30% too narrow, by our tests."], "values": {"sites": {"Fr": {"Vzz_1e21_V_per_m2": -11.2, "asymmetry": 0.02}, "B1": {"Vzz_1e21_V_per_m2": -0.75, "asymmetry": 0.01, "isotope": "11B", "quadrupole_coupling_size_MHz": 0.741, "highest_NQR_line_MHz": 0.37}, "B2": {"Vzz_1e21_V_per_m2": -0.66, "asymmetry": 0.01, "isotope": "11B", "quadrupole_coupling_size_MHz": 0.643, "highest_NQR_line_MHz": 0.322}, "H1": {"Vzz_1e21_V_per_m2": 1.99, "asymmetry": 0.04, "isotope": "2H", "quadrupole_coupling_size_MHz": 0.137, "highest_NQR_line_MHz": 0.104}, "H2": {"Vzz_1e21_V_per_m2": 1.97, "asymmetry": 0.02, "isotope": "2H", "quadrupole_coupling_size_MHz": 0.136, "highest_NQR_line_MHz": 0.103}, "Cl": {"Vzz_1e21_V_per_m2": -0.3, "asymmetry": 0.0, "Vzz_axis": "along c", "isotope": "35Cl", "quadrupole_coupling_size_MHz": 0.584, "highest_NQR_line_MHz": 0.292}}}, "structure": {"cell": {"a": 10.53, "c": 12.008}, "sites": [["Fr", "9d", 0.5, 0, 0.5], ["B", "18h", 0.0562, 0.9438, 0.3882], ["B", "18h", 0.0909, 0.9091, 0.5265], ["H", "18h", 0.0965, 0.9035, 0.3097], ["H", "18h", 0.1554, 0.8446, 0.5462], ["Cl", "3a", 0, 0, 0]], "relaxed_in": "r²SCAN", "starting_structure": "a guess, made by putting other elements into another crystal's structure, with its cell estimated from like compounds, by learned potentials and a fit to DFT's volumes"}, "ground_state": {"method": "r²SCAN", "program": "dft", "energy_above_hull_meV_per_atom": 0, "magnetic_order": "none"}, "notes_on_the_results": {"notes": ["By Löwdin's projections, Cl's p orbital along the axis of Vzz holds 1.94 electrons, and the two across it 1.93 each on average. These counts move charge from anions to cations, so they compare only between sites with like neighbours, and to about 0.03 electron. In our tests an imbalance of under 0.2 electron followed the gradient poorly."]}, "run_times": {"this_property": ["r²SCAN single point with electric field gradients (28 atoms, 108 k-points): 15 s on 4 vCPUs (Intel Xeon).", "r²SCAN single point (28 atoms, 108 k-points): 34 s on 4 vCPUs (Intel Xeon).", "Together these used 3.3 vCPU-minutes."]}}